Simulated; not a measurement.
{"formula": "AgZn4Ga", "space_group": "F-43m", "property": "optical response and colour of a metal", "method": {"name": "r²SCAN", "program": "dft", "known_error": "In our tests on 21 metals, its reflectance near 633 nm missed the measured one by 4 percentage points in the median, but by 19 to 28 in copper, TiN and AuAl₂, and in an earlier test by 38 in VN."}, "notes": ["The spectrum is that of independent particles, without local fields or spin–orbit coupling. The free electrons' damping isn't calculated, but taken as 0.1 eV. The transitions between bands are smeared by 0.1 eV, and their lifetimes, which would smooth peaks and dips, are left out.", "A reflectance is a flat surface's at normal incidence, and the colour is that of its mirror reflection in daylight. They and ε are means over polarisations. The film is free-standing and has that mean ε, and the sunlight is AM1.5G. The sphere is far smaller than the wavelength, and a value for a range is a mean over photon energy. The dip is the lowest clear local minimum from 390 to 750 nm, and its place is only rough.", "The lowest plasmon is taken as the first energy at which ε₁ rises through zero with an ε₂ under 2, or under 5 if that zero is sharp. The strongest peak of energy loss can lie far higher. Over 8 eV ε₁ often grazes zero, so the plasmon can be many eV wide, and another zero could have counted. Its energy hasn't been tested against measurement."], "values": {"unscreened_plasma_energy_of_free_electrons_eV": 6.85, "lowest_plasmon_eV": 11.96, "interband_onset_eV": null, "reflectance_percent": {"450 nm": 80, "550 nm": 82, "633 nm": 79, "650 nm": 79}, "permittivity_at_633_nm": {"ε1": -32, "ε2": 34}, "dip_in_reflectance": {"wavelength_nm": 690, "reflectance_percent": 78}, "interband_ε2": {"0.5 eV": 120, "0.75 eV": 147, "1 eV": 113, "1.25 eV": 55, "1.5 eV": 35, "2 eV": 32, "3 eV": 9.7, "5 eV": 2.6}, "plasmonic_quality_−ε1/ε2_at_633_nm": 0.94, "colour_CIELAB": {"L*": 92, "a*": -2, "b*": 1, "C*": 2}, "sunlight_absorbed_by_an_opaque_piece_percent": 18, "daylight_through_a_10_nm_film_percent": 12, "absorption_of_a_small_sphere_in_water_um2_per_um3": {"400 to 700 nm": 6.6, "700 to 1350 nm": 1.7}, "mean_interband_ε2_from_800_to_2500_nm": 96}, "structure": {"cell": {"a": 7.197}, "sites": [["Ag", "4a", 0, 0, 0], ["Zn", "16e", 0.6254, 0.6254, 0.6254], ["Ga", "4c", 0.25, 0.25, 0.25]], "relaxed_in": "r²SCAN", "starting_structure": "a calculated one from the Alexandria database"}, "ground_state": {"method": "r²SCAN", "program": "dft", "energy_above_hull_meV_per_atom": 97, "magnetic_order": "none"}, "notes_on_the_results": {"notes": ["With the transitions between bands, the lowest plasmon lies at 11.96 eV, where the mean ε₁ rises through zero and ε₂, with the free electrons' part, is 0.97.", "Up to 8 eV, the mean ε₂ of the transitions between bands has a local peak of 147 at 0.7 eV. It is already over 1 at 0.3 eV, the lowest energy that is looked at, so no onset is given. A clear window, in which it stays under 1 just above the plasmon, is looked for only where the plasmon lies under 5 eV.", "The absorption of a small sphere of it in water has no strong, clear peak between 0.5 and 5 eV, but rises to 110 μm² per μm³ by 5 eV. The sphere's plasmon needs ε₁ near −3.5 and a small ε₂."]}, "run_times": {"this_property": ["r²SCAN single point with independent-particle optics (6 atoms, 9×9×9 k-mesh, 71 bands, k·p interpolation between the k-points): 50 s on 4 vCPUs (Intel Xeon)."]}}